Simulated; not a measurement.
{"formula": "Li4PbNiO6", "space_group": "C2", "property": "band gap", "method": {"name": "HSE06, without phonons or spin–orbit coupling, but for the values that name the coupling", "program": "dft", "known_error": "In our tests on eight compounds of Cr, Fe, Co or Ni without moments, HSE06's gap was always wider than the measured one, by 0.5 to 2.3 eV, about as much as it lay above plain r²SCAN's."}, "notes": ["If this gap lies between the filled and the empty d levels of Ni, HSE06 may overstate it, since in pyrite it sets such levels over 1 eV farther apart than GW does (Zhang and Jiang, 2021, Front. Chem. 9, 747972).", "HSE06's band edges were sought on its k-mesh, at points where the ground state's bands lie at or near their edges, and where its own levels pointed to a narrower gap. So a place that symmetry doesn't fix is usually taken from those bands, and is only rough.", "Coordinates of k are in the reciprocal axes of the conventional cell."], "structure": {"cell": {"a": 5.163, "b": 9.159, "c": 5.076, "beta": 107.96}, "sites": [["Li", "2a", 0, 0, 0], ["Li", "2a", 0, 0.2773, 0], ["Li", "2a", 0, 0.6135, 0], ["Li", "2b", 0, 0.4675, 0.5], ["Pb", "2b", 0, 0.8016, 0.5], ["Ni", "2b", 0, 0.1314, 0.5], ["O", "4c", 0.2162, 0.276, 0.7323], ["O", "4c", 0.2292, 0.1318, 0.274], ["O", "4c", 0.2185, 0.9855, 0.7326]], "relaxed_in": "r²SCAN+U (U = 2.4 eV on Ni)", "starting_structure": "a calculated one from the Open Quantum Materials Database"}, "values": {"band_gap_eV": 2.92, "gap_type": "indirect", "valence_top_at": "near k = (0.47, 0, −0.59)", "conduction_bottom_at": "zone-boundary point k = (0, 1, 0.5)", "least_direct_gap_eV": 3.26, "least_direct_gap_at": "near k = (0.4, 0.03, −0.45)", "band_gap_with_spin_orbit_eV": 2.91}, "ground_state": {"method": "r²SCAN+U", "program": "dft", "energy_above_hull_meV_per_atom": 26, "band_gap_eV": 1.79, "band_gap_with_spin_orbit_eV": 1.78, "magnetic_order": "none"}, "notes_on_the_results": {"notes": ["The gap with spin–orbit coupling is HSE06's, less the 0.01 eV that the coupling takes from the gap in r²SCAN on this structure."]}, "run_times": {"this_property": ["HSE06 single point with band energies (12 atoms, 100 k-points, bands at 8 k-points): 37 s on 16 vCPUs (Intel Xeon).", "r²SCAN single point, 2 runs (12 atoms): 11 s (100 k-points) and 26 s (320 k-points) on 4 vCPUs (Intel Xeon).", "r²SCAN single point with band energies (12 atoms, 100 k-points, bands at 150 k-points): 11 s on 16 vCPUs (Intel Xeon).", "r²SCAN single point with band energies (12 atoms, 100 k-points, bands at 36 k-points): 18 s on 4 vCPUs (Intel Xeon).", "r²SCAN+SOC single point with band energies (12 atoms, 100 k-points, with a search for the band edges over many further k-points): 25 s on 16 vCPUs (Intel Xeon).", "Together these used 23 vCPU-minutes.", "Of these, the runs added for a hybrid functional (methods run: HSE06) used 9.9 vCPU-minutes.", "Of these, the runs added for a study of the band edges with spin–orbit coupling (methods run: r²SCAN, r²SCAN+SOC) used 13 vCPU-minutes.", "A calculation may also rest on runs that weren't added for it."]}}